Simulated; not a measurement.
{"formula": "RbTbZnTe3", "space_group": "Cmcm", "property": "effective masses", "method": {"name": "r²SCAN+rVV10 without spin–orbit coupling or phonons, as the bare bands' conductivity masses, averaged over each edge's carriers at 300 K", "program": "Our DFT code and BoltzTraP2 26.3.1", "known_error": "We have no test with 4f electrons in the core, and in our tests against HSE06 with spin–orbit coupling, r²SCAN's mean masses were 8% off for the electrons of 12 semiconductors and 13% off for the holes of nine, which were mostly too light."}, "notes": ["A carrier's mass is the harmonic mean over directions.", "The distance to the next band is the least at one k-point, among the states within 0.1 eV of the edge.", "Spin–orbit coupling on its heavy atoms can change the masses markedly.", "Real 4f levels, which are left out, can lie within the gap, and then take the place of a band edge.", "Coordinates of k are in the reciprocal axes of the conventional cell.", "The remaining notes are on the crystal's structure and ground state.", "Tb is calculated as trivalent, with its 4f electrons held in the core, so their moment and levels are left out. Its PAW file is pslibrary's, regenerated with an added f projector that was set by agreement with VASP.", "The gap in r²SCAN+rVV10 is typically 20 to 30% too narrow, by our tests.", "With spin–orbit coupling a gap in r²SCAN+rVV10 is usually too narrow, so it needn't be nearer the real one than the gap without.", "The ground state's values with spin–orbit coupling are our DFT code's without it, plus the changes that VASP finds in r²SCAN, since our DFT code can't add it with our PAW files that hold 4f electrons in the core."], "caution": "Some of these results are doubtful; see the notes after them.", "structure": {"cell": {"a": 4.382, "b": 15.953, "c": 11.621}, "sites": [["Rb", "4c", 0, 0.2527, 0.25], ["Tb", "4a", 0, 0, 0], ["Zn", "4c", 0, 0.5388, 0.25], ["Te", "4c", 0, 0.9356, 0.25], ["Te", "8f", 0, 0.3711, 0.56]], "relaxed_in": "r²SCAN+rVV10", "starting_structure": "a calculated one from the Open Quantum Materials Database"}, "values": {"electron_mass_mₑ": 0.51, "electron_masses_by_direction_mₑ": {"along a": 0.22, "along c": 1.1, "along b": 2.2}, "electron_density_of_states_mass_mₑ": 0.97, "effective_density_of_conduction_states_at_300_K_per_cm3": 2.4e+19, "conduction_bottom_at": "zone-boundary point k = (0, 1, 0)", "distance_to_the_next_conduction_band_eV": 0.22, "hole_mass_mₑ": 0.44, "hole_masses_by_direction_mₑ": {"along a": 0.18, "along c": 1.6, "along b": 1.9}, "hole_density_of_states_mass_mₑ": 0.73, "effective_density_of_valence_states_at_300_K_per_cm3": 1.6e+19, "valence_top_at": "Γ", "distance_to_the_next_valence_band_eV": 0.1}, "ground_state": {"method": "r²SCAN+rVV10", "program": "our DFT code", "energy_above_hull_meV_per_atom": 0, "magnetic_order_without_4f_moments": "none"}, "notes_on_the_results": {"notes": ["The conduction band comes within 0.02 eV of its bottom at Γ too.", "HSE06 puts a band edge in another valley, so the masses may differ from these.", "The remaining notes are on the crystal's structure and ground state.", "The ground state's band edges weren't searched for again with spin–orbit coupling, so its gap with that may be too wide."]}, "run_times": {"this_property": ["Our DFT code, r²SCAN+rVV10 single point with band energies, 6 runs (12 atoms, 24 k-points): from 8 s (bands at 34 k-points) to 20 s (bands at 251 k-points) on 16 vCPUs (AMD EPYC), summing to 1.7 min.", "BoltzTraP2, band interpolation and Boltzmann transport (12 atoms, 6 bands, 625 irreducible k-points): 10 s on 4 vCPUs (Intel Xeon).", "Together these used 28 vCPU-minutes."]}}